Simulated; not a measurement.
{"formula": "CsYbS2", "space_group": "P6_3/mmc", "property": "magnetic ground state among collinear orders", "method": {"name": "r²SCAN+rVV10", "program": "dft", "known_error": "On compounds of Ce, Yb and the actinides in our tests, it told rightly whether a magnet has a net moment or is an antiferromagnet in 29 of 41, and gave moments to 30 of 43 that have no magnetic order."}, "notes": ["The moments are spins alone, and a site's is that within a sphere whose radius is about 0.4 of its atom's shortest bond.", "The values with spin–orbit coupling rest on a further run, with no atom moved and the spins started along c. All the others leave it out.", "r²SCAN binds trivalent Yb too weakly, by about 0.6 eV for each Yb atom beyond its usual error, and divalent YbCl₂ by 0.4, in our tests against measurement. It also puts Yb's filled 4f levels too high, which narrows the gap of a compound of divalent Yb or closes it.", "r²SCAN+rVV10 can give a metal moments that are too large, or that the real one lacks, and can choose the wrong order."], "caution": "Some of these results are doubtful; see the notes after them.", "values": {"magnetic_order": "antiferromagnetic", "kind_of_order_is_decided_in_this_method": true, "net_moment_μB_per_formula_unit": 0.0, "site_moments_μB": {"Yb": [0.77, -0.77]}, "with_spin_orbit": {"sizes_of_spin_moments_μB": {"Yb": 0.69}}, "without_it_on_the_same_k_points": {"sizes_of_spin_moments_μB": {"Yb": 0.76}}, "list_of_orders": [{"order": "the ground state's order (spins opposed in 2/3 of the Yb–Yb pairs at 4.03 Å, 2/3 at 6.99 Å and all at 7.91 Å)", "energy_meV_per_magnetic_atom": -7.6}, {"order": "spins opposed in 2/3 of the Yb–Yb pairs at 4.03 Å, 2/3 at 6.99 Å and half at 7.91 Å", "energy_meV_per_magnetic_atom": -7.6}, {"order": "spins opposed in 2/3 of the Yb–Yb pairs at 4.03 Å, 2/3 at 6.99 Å and none at 7.91 Å", "energy_meV_per_magnetic_atom": -7.5}, {"order": "spins opposed in 2/3 of the Yb–Yb pairs at 4.03 Å, 1/3 at 6.99 Å and all at 7.91 Å", "energy_meV_per_magnetic_atom": -7.3}, {"order": "parallel spins", "energy_meV_per_magnetic_atom": 0}]}, "structure": {"cell": {"a": 4.035, "c": 15.827}, "sites": [["Cs", "2c", "1/3", "2/3", 0.25], ["Yb", "2a", 0, 0, 0], ["S", "4f", "1/3", "2/3", 0.5895]], "relaxed_in": "r²SCAN+rVV10", "starting_structure": "a calculated one from the Materials Project"}, "ground_state": {"method": "r²SCAN+rVV10", "program": "dft", "energy_above_hull_meV_per_atom": 0}, "notes_on_the_results": {"notes": ["By their coarse meshes of k-points, the list's energies can be several meV off.", "Spins are opposed in 2/3 of the Yb–Yb pairs at 4.03 Å. The spins form alternating (102) layers, 3.2 Å apart.", "This is the lowest state found from 13 collinear starts. The list's distances and energies, per Yb, are from rougher runs with fewer k-points, on the structure relaxed from parallel spins. With the full k-points, and relaxed only where that promised a gain, this state lies 7.2 meV per Yb below parallel spins. Relaxing this order promised next to no gain, so its structure is the one to which the parallel start relaxed. The list leaves out further states, from −7.2 up.", "With an open 4f shell on Yb, the crystal may really have a gap: in our tests r²SCAN left none in NaYbS₂, to which HSE06 gave 2.2 eV."]}}